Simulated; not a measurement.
{"title": "CH₃* + H* → CH₄(g), at two bonded surface atoms (Si–CH₃ and Ge–H) on otherwise H-covered Si(110)", "sort": "recombinative desorption", "process": "epitaxy on Si from the vapour, or its doping, pretreatment or contamination", "equation": "CH₃* + H* → CH₄(g)", "surface": "H-covered Si(110): unreconstructed. Each dangling bond bears H, except at the reacting site. The site is two bonded surface atoms (Si and Ge), of which the first bears CH₃ and the second H. In the equation, * marks a group on the surface.", "series": [{"series": "recombinative desorption, as the reaction changes (crystal: Si; face: (110); cover of the other sites: H; site: two bonded surface atoms; site's atoms: Si and Ge)", "what_changes": "the reaction", "here": "CH₃* + H* → CH₄(g), at two bonded surface atoms (Si–CH₃ and Ge–H)"}, {"series": "recombinative desorption, as the site's atoms change (reaction: CH₃* + H* → CH₄(g); crystal: Si; face: (110); cover of the other sites: H; site: two bonded surface atoms)", "what_changes": "the site's atoms", "here": "at two bonded surface atoms (Si–CH₃ and Ge–H)"}, {"series": "recombinative desorption, as the face changes (reaction: CH₃* + H* → CH₄(g); crystal: Si; cover of the other sites: H; site's atoms: Si and Ge)", "what_changes": "the face", "here": "(110), at two bonded surface atoms (Si–CH₃ and Ge–H)"}, {"series": "recombinative desorption, as the site changes (reaction: CH₃* + H* → CH₄(g); crystal: Si; face: (110); cover of the other sites: H; site's atoms: Si and Ge)", "what_changes": "the site", "here": "at two bonded surface atoms (Si–CH₃ and Ge–H)"}], "method": {"slab": "The slab has 5 atomic layers, and was built at the bulk's r²SCAN+rVV10 lattice constants. Its lowest layer is held, as is the underside's ending of H. The top's reconstruction and cover were chosen, and weren't tested against others. For this record DFT relaxed all but the 24 held atoms of the slab's 87 (GeSi₅₉CH₂₆), in a periodic cell of 11.53 by 10.87 Å at 90° (1.25 nm²) that is 25 Å high.", "dft": "Plane-wave PAW DFT in our DFT code, with a cutoff of 510 eV (around which the plane waves fade out), a 2×2 mesh of k-points shifted from Γ by 0.5 and 0.5 of a step, Gaussian smearing of 0.02 eV and a dipole correction. Each gas is one molecule in a box, at the same cutoff. Structures were converged on r²SCAN+rVV10's own forces, to 0.03 eV/Å unless a doubt says otherwise, by our optimiser, in which a learned potential only chooses the next point. Each energy is then a single point with a search for lower electronic states, magnetic ones included. The values in HSE06-D3(BJ), rev-vdW-DF2 and RPBE are such single points on r²SCAN+rVV10's structures, and not those methods' own minima or saddles. RPBE has no dispersion term, so can put a state that dispersion binds, as it does a large adsorbed molecule, far too high.", "search": "Paths were searched with the potential PET-MAD (PET-MAD-S 1.6, learned from r²SCAN without spin), with D3(BJ) added. From 2 choices of reacting atoms it relaxed 189 poses with the bonds half made, tried to climb from 1 of them to saddles, and drove the bonds from 20 other starts, and found 21 paths, repeats included. One of the lowest paths was then tried in DFT. Each saddle has a negative curvature in DFT, and was followed down on both sides. A lower path, or another reaction altogether, may exist.", "clusters": "A value “on a cluster” is the slab's in HSE06-D3(BJ), plus the named method's less HSE06-D3(BJ)'s on CH16GeSi5, which is cut from each structure around the reacting atoms, with H on its 10 cut bonds. A gas is its own cluster. Those runs are our DFT code's, all-electron and scalar-relativistic, with the functionals in x2c-TZVPPall with added diffuse functions, and with no counterpoise correction. CCSD(T) is on restricted Hartree–Fock orbitals, with a frozen core and frozen natural orbitals, in x2c-TZVPPall, and MP2 adds the step to x2c-QZVPPall with diffuse functions, without extrapolating. Whatever the cluster leaves out, such as most of a molecule's binding by dispersion, stays the hybrid's. As a test of the cut, the change from r²SCAN+rVV10 to HSE06-D3(BJ) in the barrier differs by 0.02 eV between cluster and slab, or 1% of that value.", "zero_point_terms": "They are harmonic, from the vibrations of 13 atoms at and around the reacting bonds, with all the others held. Each is for r²SCAN+rVV10's own states, and needn't suit a method whose value is between others."}, "known_errors": ["This sort of step missed our check against measurements. Against 6 measured barriers to the desorption of H₂ from Si, Ge and diamond, and of HCl and HBr from Ge, with zero-point terms added and the lowest of our mechanisms for each, r²SCAN+rVV10 was off by 0.33 eV on average (15% of their mean size), and too high in 4. On the same structures the error was 0.34 eV (15%) in HSE06-D3(BJ), 0.43 eV (19%) in rev-vdW-DF2, 0.49 eV (21%) in RPBE. Of 8 differences over 0.3 eV between those cases, r²SCAN+rVV10 had the right sign in 8, and was off by 0.63 eV (39%) on average. Most of the references rest on desorption peaks with an assumed prefactor, and are uncertain by about 15%. The largest misses, on diamond, are each for one mechanism. ", "In 94 random steps of this kind, a second search with two to four times the tries found a path more than 0.1 eV lower, or one with no barrier, in 6, where barriers averaged 1.0 eV. Six slower ones hadn't ended, and neither search can find a mechanism that wasn't among its routes.", "On our structures, mostly of non-metals, VASP's single points repeated 133 of r²SCAN+rVV10's barriers to 0.008 eV on average (1% of their mean size), and 159 reaction energies to 0.012 eV (1%). A finer k-mesh moved such values by under 0.01 eV on average (under 1%), and by 0.17 eV at most.", "Energies are electronic ones, extrapolated to no smearing, with no zero-point, thermal or entropy terms and no spin–orbit coupling. They hold for this slab and coverage, and the slab's size wasn't varied for this case."], "doubts": ["Some of these results are doubtful; see the notes after them."], "reacting_bonds": {"site_and_mechanism": "the two groups join and leave", "bonds_to_form": ["C84–H83"], "bonds_to_break": ["Si5–C84", "Ge2–H83"], "pairs_that_the_search_drew_together": ["Si5–H83"]}, "outcome": "One saddle was found on the path.", "values": [{"quantity": "barrier", "definition": "The energy of the saddle less that of the surface before the step. The path itself starts 1.19 eV above the latter, and no barrier between those two was calculated.", "eV": {"r²SCAN+rVV10": 2.62, "CCSD(T) on a cluster": 2.89, "HSE06-D3(BJ)": 2.66, "rev-vdW-DF2": 2.42, "RPBE": 2.45, "ωB97M-V on a cluster": 2.91}, "agreement": "The slab's 3 methods with dispersion span 0.24 eV, or 9% of r²SCAN+rVV10's value.", "zero_point_term_to_add_eV": {"r²SCAN+rVV10": -0.08}}, {"quantity": "reverse barrier", "definition": "The energy of the saddle less that of the path's end.", "eV": {"r²SCAN+rVV10": 1.25, "CCSD(T) on a cluster": 1.49, "HSE06-D3(BJ)": 1.34, "rev-vdW-DF2": 1.33, "RPBE": 1.51, "ωB97M-V on a cluster": 1.49}, "agreement": "The slab's 3 methods with dispersion span 0.09 eV, or 7% of r²SCAN+rVV10's value.", "zero_point_term_to_add_eV": {"r²SCAN+rVV10": -0.12}}, {"quantity": "reaction energy", "definition": "The energy of the products apart less that of the surface before the step. It's negative where the step releases energy. The surface after is the lowest of 3 relaxed forms.", "eV": {"r²SCAN+rVV10": 1.53, "CCSD(T) on a cluster": 1.56, "HSE06-D3(BJ)": 1.53, "rev-vdW-DF2": 1.24, "RPBE": 0.8, "ωB97M-V on a cluster": 1.61}, "agreement": "The slab's 3 methods with dispersion agree on the sign, and span 0.29 eV, or 19% of r²SCAN+rVV10's value. RPBE, without dispersion, has the same sign as r²SCAN+rVV10.", "zero_point_term_to_add_eV": {"r²SCAN+rVV10": 0.0}}, {"quantity": "reaction energy before anything leaves", "definition": "The energy of the path's end less that of the surface before the step.", "eV": {"r²SCAN+rVV10": 1.37, "CCSD(T) on a cluster": 1.39, "HSE06-D3(BJ)": 1.33, "rev-vdW-DF2": 1.09, "RPBE": 0.94, "ωB97M-V on a cluster": 1.42}, "agreement": "The slab's 3 methods with dispersion agree on the sign, and span 0.28 eV, or 20% of r²SCAN+rVV10's value. RPBE, without dispersion, has the same sign as r²SCAN+rVV10.", "zero_point_term_to_add_eV": {"r²SCAN+rVV10": 0.04}}, {"quantity": "desorption energy of what leaves", "definition": "The energy of the products apart less that of the path's end. It includes the surface's relaxation afterwards, and no barrier to it was searched for.", "eV": {"r²SCAN+rVV10": 0.16, "CCSD(T) on a cluster": 0.17, "HSE06-D3(BJ)": 0.21, "rev-vdW-DF2": 0.15, "RPBE": -0.14, "ωB97M-V on a cluster": 0.2}, "agreement": "The slab's 3 methods with dispersion agree on the sign, and span 0.06 eV, or 38% of r²SCAN+rVV10's value. RPBE, without dispersion, has the opposite sign to r²SCAN+rVV10.", "zero_point_term_to_add_eV": {"r²SCAN+rVV10": -0.03}}], "rate_constants": {"about": "log₁₀ of rates in s⁻¹ over one saddle at one site, by harmonic transition-state theory. Each takes its method's energies, and r²SCAN+rVV10's quantum vibrations of the atoms that the zero-point terms cover, with those under 50 cm⁻¹ raised to that. The spread is that of the methods with dispersion. It isn't the whole error, since tunnelling, other paths, anharmonic motion and the other atoms' entropy are left out. None is given where a barrier is too low for the theory, or from a molecule that the method binds by under 3kT. They haven't been checked against measurements, and aren't rates of growth or etching.", "tables": [{"of": "From the surface before the step over the saddle.", "rates": [{"celsius": 400, "log10_per_second": {"r²SCAN+rVV10": -6.0, "CCSD(T) on a cluster": -7.9, "HSE06-D3(BJ)": -6.3, "rev-vdW-DF2": -4.4, "RPBE": -4.7, "ωB97M-V on a cluster": -8.1}, "spread_in_decades": 3.7}, {"celsius": 600, "log10_per_second": {"r²SCAN+rVV10": -1.5, "CCSD(T) on a cluster": -3.0, "HSE06-D3(BJ)": -1.8, "rev-vdW-DF2": -0.4, "RPBE": -0.6, "ωB97M-V on a cluster": -3.2}, "spread_in_decades": 2.8}, {"celsius": 800, "log10_per_second": {"r²SCAN+rVV10": 1.3, "CCSD(T) on a cluster": 0.0, "HSE06-D3(BJ)": 1.1, "rev-vdW-DF2": 2.2, "RPBE": 2.1, "ωB97M-V on a cluster": -0.1}, "spread_in_decades": 2.3}, {"celsius": 1000, "log10_per_second": {"r²SCAN+rVV10": 3.2, "CCSD(T) on a cluster": 2.1, "HSE06-D3(BJ)": 3.0, "rev-vdW-DF2": 4.0, "RPBE": 3.8, "ωB97M-V on a cluster": 2.1}, "spread_in_decades": 1.9}]}]}, "states": {"about": "All of these are r²SCAN+rVV10's, unless a key names another method. An atom's number is its place in the cell, and a bonded neighbour is any atom within about 1.3 times the sum of the covalent radii, which at a saddle can be a mere contact. Energies count from the surface before the step, with any arriving gas far away. An imaginary wavenumber is from DFT's curvature along a direction that the optimiser's model gave, so its size is a lower limit. Stiff vibrations are the harmonic ones above 1300 cm⁻¹, of the atoms around the reacting bonds alone. Bader's charges are left out where their basins were doubtful, and on a slab with covalent bonds between like atoms, where their signs can mislead. Löwdin's are on another scale, and are too positive by the electrons that their orbitals miss, as their mean shows. A slab's gap and edges are those of the whole thin slab at its k-points, surface states and underside included, so they aren't the material's own. Those points omit Γ, so they can overstate even the slab's gap, and serve only to compare states. Where a molecule has no bound empty level, its LUMO is a state of its box. The dipole is the whole cell's, and is positive where its positive end is on top.", "in_order": [{"state": "the surface before the step", "is": "a minimum", "energy_eV": 0.0, "lengths_Å": {"C84–H83": 3.83, "Si5–C84": 1.9, "Ge2–H83": 1.54, "Si5–H83": 3.23}, "stiff_vibrations_per_cm": [1443, 1443, 2045, 2138, 2144, 3031, 3109, 3133], "bonded_neighbours_Å": {"Ge2": "H83 1.54, Si5 2.38, Si14 2.38, Si4 2.38", "Si5": "C84 1.90, Si3 2.34, Si17 2.36, Ge2 2.38", "H83": "Ge2 1.54", "C84": "H85 1.09, H87 1.09, H86 1.09, Si5 1.90"}, "loewdin_charges_e": {"Ge2": -0.01, "Si5": 0.38, "H83": -0.02, "C84": -0.72, "mean of all atoms": 0.04}, "gap_eV": {"r²SCAN+rVV10": 2.06, "HSE06-D3(BJ)": 2.49}, "band_edges_from_the_vacuum_eV": {"r²SCAN+rVV10": {"highest_filled": -5.16, "lowest_empty": -3.1}, "HSE06-D3(BJ)": {"highest_filled": -5.39, "lowest_empty": -2.9}}, "dipole_e_Å": 0.09}, {"state": "the path's start", "is": "a minimum", "energy_eV": 1.19, "lengths_Å": {"C84–H83": 2.89, "Si5–C84": 1.87, "Ge2–H83": 1.73, "Si5–H83": 1.61}}, {"state": "the saddle", "is": "a saddle", "energy_eV": 2.62, "lengths_Å": {"C84–H83": 1.46, "Si5–C84": 2.1, "Ge2–H83": 1.95, "Si5–H83": 1.63}, "angles_deg": {"Si5–C84–H83": 51, "Ge2–H83–C84": 171}, "imaginary_wavenumber_per_cm": 1186, "stiff_vibrations_per_cm": [1427, 1437, 1638, 2118, 2145, 2998, 3081, 3137], "bonded_neighbours_Å": {"Ge2": "H83 1.95, Si14 2.42, Si4 2.43, Si5 2.49", "Si5": "H83 1.63, C84 2.10, Si3 2.34, Si17 2.34, Ge2 2.49", "H83": "Si5 1.63, Ge2 1.95", "C84": "H86 1.09, H85 1.09, H87 1.10, Si5 2.10"}, "loewdin_charges_e": {"Ge2": -0.27, "Si5": 0.37, "H83": 0.2, "C84": -0.65, "mean of all atoms": 0.04}, "gap_eV": {"r²SCAN+rVV10": 1.86, "HSE06-D3(BJ)": 2.26}, "dipole_e_Å": 0.15}, {"state": "the path's end", "is": "a minimum", "energy_eV": 1.37, "lengths_Å": {"C84–H83": 1.09, "Si5–C84": 3.41, "Ge2–H83": 3.53, "Si5–H83": 3.47}, "bonded_neighbours_Å": {"Ge2": "Si5 2.35, Si4 2.44, Si14 2.50", "Si5": "Si17 2.33, Si3 2.33, Ge2 2.35", "H83": "C84 1.09", "C84": "H83 1.09, H86 1.09, H85 1.09, H87 1.09"}, "loewdin_charges_e": {"Ge2": -0.18, "Si5": 0.25, "H83": 0.21, "C84": -0.63, "mean of all atoms": 0.04}, "gap_eV": {"r²SCAN+rVV10": 1.2, "HSE06-D3(BJ)": 1.61}, "dipole_e_Å": 0.01}, {"state": "the surface after the step", "is": "a minimum", "stiff_vibrations_per_cm": [2132, 2157], "bonded_neighbours_Å": {"Ge2": "Si5 2.35, Si4 2.44, Si14 2.51", "Si5": "Si17 2.33, Si3 2.33, Ge2 2.35"}, "loewdin_charges_e": {"Ge2": -0.17, "Si5": 0.23, "mean of all atoms": 0.04}, "gap_eV": {"r²SCAN+rVV10": 1.13, "HSE06-D3(BJ)": 1.54}, "band_edges_from_the_vacuum_eV": {"r²SCAN+rVV10": {"highest_filled": -5.25, "lowest_empty": -4.12}, "HSE06-D3(BJ)": {"highest_filled": -5.45, "lowest_empty": -3.91}}, "dipole_e_Å": -0.06}, {"state": "the leaving gas", "is": "a molecule of CH₄", "lengths_Å": {"C84–H83": 1.09}, "bonded_neighbours_Å": {"H83": "C84 1.09", "C84": "H87 1.09, H85 1.09, H83 1.09, H86 1.09"}, "loewdin_charges_e": {"H83": 0.21, "C84": -0.65, "mean of all atoms": 0.04}, "homo_lumo_gap_eV": {"r²SCAN+rVV10": 9.74, "HSE06-D3(BJ)": 10.18}}]}, "structures": {"about": "Positions in Å of the reacting groups and the atoms that hold them, with the vacuum along +z. The slab is periodic in its plane, so two bonded atoms may be printed a cell apart. The minima and saddles are r²SCAN+rVV10's.", "the path's start": "Ge2 3.80 1.06 15.21; Si3 7.67 1.33 14.85; Si4 1.93 2.63 14.90; Si5 5.84 2.78 14.89; Si14 3.81 0.00 13.00; Si17 5.81 4.14 12.96; H83 4.46 2.31 14.22; C84 5.57 3.64 16.53; H85 4.54 3.99 16.62; H86 5.77 2.93 17.34; H87 6.24 4.50 16.64", "the saddle": "Ge2 3.77 1.08 15.20; Si3 7.69 1.32 14.83; Si4 1.98 2.68 14.87; Si5 5.71 2.55 14.67; Si14 3.86 0.02 13.03; Si17 5.74 4.13 12.95; H83 4.92 2.39 16.08; C84 5.77 3.48 16.55; H85 4.87 3.99 16.92; H86 6.24 2.89 17.33; H87 6.47 4.26 16.22", "the path's end": "Ge2 3.74 1.09 15.32; Si3 7.64 1.34 14.82; Si4 1.94 2.68 14.88; Si5 5.55 2.33 14.48; Si14 3.90 0.06 13.04; Si17 5.73 4.10 12.96; H83 4.75 3.55 17.63; C84 5.78 3.87 17.51; H85 6.01 4.67 18.22; H86 6.45 3.03 17.68; H87 5.93 4.25 16.50"}, "notes_on_the_results": {"doubts": ["The path's start lies 1.19 eV above the surface before the step. No path up to it was converged, so a higher saddle may lie there."]}, "run_times": ["relaxations with the learned potential PET-MAD and D3(BJ) (87 atoms): 27 s on 8 vCPUs (AMD EPYC).", "search for the step's paths with the learned potential PET-MAD and D3(BJ) (87 atoms): 2,095 s on 16 vCPUs (AMD EPYC).", "r²SCAN+rVV10 relaxation in our DFT code, with the learned potential PET-MAD choosing the steps, 4 runs (82 to 87 atoms): 40 to 64 s each on 16 vCPUs (AMD EPYC).", "r²SCAN+rVV10 single point in our DFT code, with a search for lower electronic states, 8 runs (82 to 87 atoms): 62 to 468 s each on 16 vCPUs (AMD EPYC, Intel Xeon).", "r²SCAN+rVV10 search for saddles and their ends in our DFT code, with the learned potential PET-MAD choosing the steps (87 atoms): 1,059 s on 16 vCPUs (AMD EPYC).", "r²SCAN+rVV10 relaxation of a molecule in our DFT code, with the learned potential PET-MAD choosing the steps (5 atoms): 83 s on 8 vCPUs (Intel Xeon).", "r²SCAN+rVV10 single point of a molecule in our DFT code, with a search for lower electronic states (5 atoms): 26 s on 8 vCPUs (AMD EPYC).", "rev-vdW-DF2 single point of a molecule in our DFT code, with a search for lower electronic states (5 atoms): 18 s on 8 vCPUs (AMD EPYC).", "RPBE single point of a molecule in our DFT code, with a search for lower electronic states (5 atoms): 5 s on 8 vCPUs (AMD EPYC).", "HSE06-D3(BJ) single point of a molecule in our DFT code, with a search for lower electronic states (5 atoms): 62 s on 8 vCPUs (Intel Xeon).", "rev-vdW-DF2 single point in our DFT code, with a search for lower electronic states (87 atoms): 59 s on 16 vCPUs (AMD EPYC).", "RPBE single point in our DFT code, with a search for lower electronic states (87 atoms): 42 s on 16 vCPUs (AMD EPYC).", "HSE06-D3(BJ) single point in our DFT code, with a search for lower electronic states (87 atoms): 14 s on one H200.", "rev-vdW-DF2 single points on 3 structures in our DFT code, with a search for lower electronic states (87 atoms): 225 s on 16 vCPUs (Intel Xeon).", "RPBE single points on 3 structures in our DFT code, with a search for lower electronic states (87 atoms): 144 s on 16 vCPUs (AMD EPYC).", "HSE06-D3(BJ) single points on 3 structures in our DFT code, with a search for lower electronic states (87 atoms): 60 s on one H200.", "r²SCAN+rVV10 force constants by finite differences in our DFT code, 4 runs (82 to 87 atoms): 473 to 1,058 s each on 16 vCPUs (AMD EPYC).", "r²SCAN+rVV10 force constants by finite differences in our DFT code (5 atoms): 90 s on 8 vCPUs (AMD EPYC).", "single points of a molecule or a capped cluster in HSE06-D3(BJ), ωB97M-V, r²SCAN+rVV10, in a triple-zeta basis, in our DFT code, 5 runs (5 to 23 atoms): 5 to 30 s each on 8 vCPUs (Intel Xeon).", "CCSD(T) of a molecule or a capped cluster in a triple-zeta basis, with MP2 in a quadruple-zeta one, in our DFT code, 4 runs (18 to 23 atoms): 114 to 219 s each on 16 vCPUs (AMD EPYC, Intel Xeon).", "CCSD(T) of a molecule or a capped cluster in a triple-zeta basis, with MP2 in a quadruple-zeta one, in our DFT code (5 atoms): 8 s on 8 vCPUs (AMD EPYC)."]}